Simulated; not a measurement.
{"formula": "C7H5IO", "space_group": "P2_1/c", "property": "electric field gradients and quadrupole couplings", "method": {"name": "r²SCAN+rVV10", "program": "dft", "known_error": "In our tests on 74 crystals, 83 quadrupole couplings of various elements lay typically 10% from the measured ones, and within 25% four times in five, though small ones can be far off."}, "notes": ["The gradients are for atoms at rest. Vzz is the tensor's principal value of largest size. A coupling is the size of eQVzz/h, for the isotope's tabulated quadrupole moment Q (Stone, IAEA, INDC(NDS)-0833, 2021). A site's number counts its element's sites in the structure's order.", "Spin–orbit coupling is left out, which can move the gradients at and beside I. In our tests it moved some heavy elements' by next to nothing, and Bi's in Bi₂Se₃ by over half.", "Our tests had no ²H. Where water or a CH₃, NH₃ or NH₄ group turns, a measured coupling is an average, and can be far smaller.", "The remaining notes are on the crystal's structure and ground state.", "In a crystal of molecules, the gap in r²SCAN+rVV10 was typically 35 to 45% narrower than by G₀W₀ in our tests."], "values": {"sites": {"C1": {"Vzz_1e21_V_per_m2": 2.75, "asymmetry": 0.22}, "C2": {"Vzz_1e21_V_per_m2": 3.35, "asymmetry": 0.04}, "C3": {"Vzz_1e21_V_per_m2": 2.31, "asymmetry": 0.31}, "C4": {"Vzz_1e21_V_per_m2": 3.53, "asymmetry": 0.04}, "C5": {"Vzz_1e21_V_per_m2": -3.22, "asymmetry": 0.09}, "C6": {"Vzz_1e21_V_per_m2": 2.72, "asymmetry": 0.23}, "C7": {"Vzz_1e21_V_per_m2": 5.06, "asymmetry": 0.18}, "H1": {"Vzz_1e21_V_per_m2": 2.88, "asymmetry": 0.06, "isotope": "2H", "quadrupole_coupling_size_MHz": 0.199, "highest_NQR_line_MHz": 0.152}, "H2": {"Vzz_1e21_V_per_m2": 2.9, "asymmetry": 0.04, "isotope": "2H", "quadrupole_coupling_size_MHz": 0.2, "highest_NQR_line_MHz": 0.152}, "H3": {"Vzz_1e21_V_per_m2": 2.81, "asymmetry": 0.06, "isotope": "2H", "quadrupole_coupling_size_MHz": 0.194, "highest_NQR_line_MHz": 0.148}, "H4": {"Vzz_1e21_V_per_m2": 2.89, "asymmetry": 0.07, "isotope": "2H", "quadrupole_coupling_size_MHz": 0.2, "highest_NQR_line_MHz": 0.153}, "H5": {"Vzz_1e21_V_per_m2": 2.45, "asymmetry": 0.05, "isotope": "2H", "quadrupole_coupling_size_MHz": 0.169, "highest_NQR_line_MHz": 0.129}, "O": {"Vzz_1e21_V_per_m2": -16.9, "asymmetry": 0.29, "isotope": "17O", "quadrupole_coupling_size_MHz": 10.5, "highest_NQR_line_MHz": 3.09}, "I": {"Vzz_1e21_V_per_m2": 107, "asymmetry": 0.14, "Vzz_axis": "towards a neighbouring C", "isotope": "127I", "quadrupole_coupling_size_MHz": 1783, "highest_NQR_line_MHz": 533}}}, "structure": {"cell": {"a": 7.778, "b": 12.708, "c": 6.734, "beta": 93.22}, "sites": [["C", "4e", 0.032, 0.1395, 0.0791], ["C", "4e", 0.0656, 0.103, 0.674], ["C", "4e", 0.0972, 0.6203, 0.7536], ["C", "4e", 0.1128, 0.637, 0.5504], ["C", "4e", 0.1929, 0.1233, 0.0041], ["C", "4e", 0.2106, 0.1039, 0.8022], ["C", "4e", 0.2519, 0.6255, 0.8865], ["H", "4e", 0.0175, 0.1537, 0.2356], ["H", "4e", 0.0775, 0.0885, 0.5169], ["H", "4e", 0.2393, 0.6485, 0.4937], ["H", "4e", 0.3362, 0.0892, 0.7462], ["H", "4e", 0.3732, 0.6381, 0.8109], ["O", "4e", 0.2529, 0.6199, 0.0676], ["I", "4e", 0.4144, 0.126, 0.1972]], "relaxed_in": "r²SCAN+rVV10", "starting_structure": "a measured one from the Crystallography Open Database"}, "ground_state": {"method": "r²SCAN+rVV10", "program": "dft", "energy_above_hull_meV_per_atom": 242, "magnetic_order": "none"}, "notes_on_the_results": {"notes": ["Among the atoms of I, Vzz lies along 2 different directions.", "By Löwdin's projections, I's p orbital along the axis of Vzz holds 1.07 electrons, and the two across it 1.93 each on average. These counts move charge from anions to cations, so they compare only between sites with like neighbours, and to about 0.03 electron. In our tests such counts followed large changes of a gradient, but not always those of about 10%.", "The remaining notes are on the crystal's structure and ground state.", "Its volume ends 6% smaller than in the measured structure from which it began. The calculation leaves out thermal and zero-point expansion.", "The crystal's relaxation began in space group P2_1 with 56 atoms in the primitive cell, and ended within 0.03 Å of the higher symmetry of space group P2_1/c."]}, "run_times": {"this_property": ["r²SCAN+rVV10 single point with electric field gradients (56 atoms, 60 k-points): 54 s on 16 vCPUs (Intel Xeon).", "r²SCAN+rVV10 single point (56 atoms, 60 k-points): 72 s on 16 vCPUs (Intel Xeon).", "Together these used 34 vCPU-minutes."]}}